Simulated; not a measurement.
{"material": "Pd3Bi2Se2", "space_group": "C2/m (12)", "method": "Plane-wave PAW DFT in our DFT code, on a perfect, fully ordered crystal, which may really be disordered, or stable only at another pressure or temperature. The main method, r²SCAN, relaxed it at 0 K within its space group, and searched its primitive cell for a lower electronic or magnetic state. Its Fermi surface is in r²SCAN, PBEsol, LAK (the meta-GGA of Lebeda, Aschebrock and Kümmel), HSE06 and r²SCAN with spin–orbit coupling, all from that structure and any moments, with no further search. Spin–orbit coupling is left out unless it's named. The interpolated bands were cut into sheets at a row of energies, for a thermal mean at 295 K, and Chambers's formula was summed over the electrons' semiclassical orbits on them, without magnetic breakdown. Except in any section on phonons, the scattering isn't calculated. Every state is assumed to have either the same mean free path λ or the same relaxation time, whose size then cancels from the weak-field Hall coefficient.", "definitions": "The Hall tensor R is that of E = (R B) × J, and is negative for electrons. Its mean is a third of its trace. The Hall density is 1/|eR|, from that mean, and counts the carriers only for a single round pocket. ρλ is the resistivity times an equal path, and its mean is that of the mean conductivity. The Hall mobility is the size of the mean R over the mean resistivity, so in an anisotropic metal it mixes directions. It's left out where the anisotropy is extreme, or puts it above the mobility for every choice of axes. The ballistic conductance is per area of the named plane. x lies along a, y in the plane of a and b, and z at right angles to both.", "tests": "Our tests, as shares of a Hall tensor's largest component (or of 0.5e-10 m³/C, if that is more), for assumed scattering: in the main method, finer meshes and sheets moved about 4,000 metals' tensors at 0 K by a median 0.3%, about one in 100 by over 10%, and the worst by 56%. Our own sum over the triangles stands in for the orbits where the usual sheets failed, where ρλ differs over tenfold between directions, or where the tensors at 0 and 295 K lie very far apart. In PBEsol, VASP with BoltzTraP2 repeated 131 cells of up to 8 atoms within a median 2.5% for equal paths and 5% for equal times, though a tenth were over about 20% off, and the worst 73%. The finer settings moved the mean transverse magnetoresistance at 100 T nm by a median 0.3% of itself and up to 20%, where it's over 0.001%. HSE06's k-mesh is twice as coarse as the others', and neither it nor the phonons' meshes were tested.", "lab_check": "Our Hall coefficients missed their lab check, which was fixed beforehand for equal paths. In 15 nonmagnetic compounds at room temperature, two of them silicides and none an aluminide, the main method's differed from the measured ones by a median 59%, with one sign wrong, and 5 of 14 elements' signs were wrong too. For equal times the compounds' differed by 57%, with no sign wrong. With the phonons' own scattering they differed by 39%, with no sign wrong, in the 14 that gave a value. Most of the measurements are of films or were read off figures, and three doubtful ones were left out. Other studies of three of our worst misses, which we looked for only afterwards, differ from those used by up to tenfold and lie nearer to ours, so these figures may overstate our errors up to twofold.", "doubts": ["Some of these results are doubtful; see the notes after them."], "with_the_phonons'_scattering": "Its phonons weren't calculated, so its stability is unchecked too.", "Hall_coefficient_at_295_K_for_assumed_scattering_1e-10_m3_C": {"r²SCAN": {"equal_mean_free_paths": {"xx": 3.54, "xz": -0.71, "yy": 1.37, "zx": -0.79, "zz": -5.49, "mean": -0.193}, "equal_relaxation_times": {"xx": 7.61, "xz": 0.514, "yy": 5.73, "zx": -0.163, "zz": -3.97, "mean": 3.12}}, "PBEsol": {"equal_mean_free_paths": {"xx": 0.679, "xz": -0.426, "yy": 0.836, "zx": -0.579, "zz": -6.11, "mean": -1.53}, "equal_relaxation_times": {"xx": 6.59, "xz": 0.67, "yy": 5.99, "zx": -0.05, "zz": -3.85, "mean": 2.91}}, "LAK": {"equal_mean_free_paths": {"xx": 3.96, "xz": -0.797, "yy": 1.42, "zx": -0.808, "zz": -5.38, "mean": 0.001}, "equal_relaxation_times": {"xx": 7.63, "xz": 0.328, "yy": 5.26, "zx": -0.209, "zz": -4.13, "mean": 2.92}}, "HSE06": {"equal_mean_free_paths": {"xx": 3.6, "xz": -0.613, "yy": 1.95, "zx": -0.658, "zz": -5.11, "mean": 0.148}, "equal_relaxation_times": {"xx": 6.95, "xz": 0.34, "yy": 5.45, "zx": -0.21, "zz": -3.88, "mean": 2.84}}, "r²SCAN with spin–orbit coupling": {"equal_mean_free_paths": {"xx": -3.65, "xz": -1.96, "yy": 3.6, "zx": -0.911, "zz": -8.24, "mean": -2.77}, "equal_relaxation_times": {"xx": 1.09, "xz": -2.15, "yy": 7.8, "zx": -0.864, "zz": -7.23, "mean": 0.551}}}, "its_mean_for_equal_paths": {"sign": "The methods disagree on its sign.", "range_across_methods_1e-10_m3_C": 2.92, "as_percent_of_their_mean_size": 310.0, "equal_times_give_the_opposite_sign_in": ["r²SCAN", "PBEsol", "r²SCAN with spin–orbit coupling"]}, "by_band_in_r²SCAN_for_equal_paths": {"about": "The bands near the Fermi level, upwards in energy, but for those with next to no part. Two that a screw axis sticks together on a face of the zone count as one.", "bands": [{"percent_of_the_conductivity": 9.5, "part_of_the_mean_Hall_coefficient_1e-10_m3_C": 2.04}, {"percent_of_the_conductivity": 38.7, "part_of_the_mean_Hall_coefficient_1e-10_m3_C": 3.97}, {"percent_of_the_conductivity": 49.2, "part_of_the_mean_Hall_coefficient_1e-10_m3_C": -4.79}, {"percent_of_the_conductivity": 2.7, "part_of_the_mean_Hall_coefficient_1e-10_m3_C": -1.41}]}, "magnetoresistance": {"about": "The rise of the resistivity in a field, in % and to no finer than 0.001, for equal paths. It depends only on the field times the path. A mean is over fields and currents along x, y and z. These values have no lab check.", "transverse_mean": {"r²SCAN": {"100 T nm": 1.5, "1000 T nm": 45.0}, "PBEsol": {"100 T nm": 1.6, "1000 T nm": 48.0}, "LAK": {"100 T nm": 1.5, "1000 T nm": 45.0}, "HSE06": {"100 T nm": 1.5, "1000 T nm": 45.0}, "r²SCAN with spin–orbit coupling": {"100 T nm": 1.2, "1000 T nm": 47.0}}, "longitudinal_mean": {"r²SCAN": {"100 T nm": 0.78, "1000 T nm": 18.0}, "PBEsol": {"100 T nm": 0.8, "1000 T nm": 17.0}, "LAK": {"100 T nm": 0.78, "1000 T nm": 18.0}, "HSE06": {"100 T nm": 0.81, "1000 T nm": 18.0}, "r²SCAN with spin–orbit coupling": {"100 T nm": 0.55, "1000 T nm": 12.0}}, "in_r²SCAN_at_100_T_nm": {"field along x": {"current along x": 0.63, "current along y": 0.98, "current along z": 1.1}, "field along y": {"current along x": 1.5, "current along y": 0.83, "current along z": 1.4}, "field along z": {"current along x": 2.0, "current along y": 1.8, "current along z": 0.87}}}, "Fermi_surface": {"r²SCAN": {"rho_lambda_1e-16_ohm_m2": {"xx": 21.0, "xz": 1.24, "yy": 25.7, "zx": 1.24, "zz": 33.3, "mean": 25.7}, "mean_speed_1e5_m_s": 6.47, "ballistic_conductance_1e15_S_m2": {"(001)": 0.237, "(100)": 0.288, "(010)": 0.282, "(110)": 0.295, "(101)": 0.248, "(011)": 0.269, "(111)": 0.26}}, "PBEsol": {"rho_lambda_1e-16_ohm_m2": {"xx": 21.5, "xz": 1.34, "yy": 25.3, "zx": 1.34, "zz": 31.7, "mean": 25.5}, "mean_speed_1e5_m_s": 6.09, "ballistic_conductance_1e15_S_m2": {"(001)": 0.244, "(100)": 0.29, "(010)": 0.286, "(110)": 0.297, "(101)": 0.255, "(011)": 0.276, "(111)": 0.266}}, "LAK": {"rho_lambda_1e-16_ohm_m2": {"xx": 21.1, "xz": 1.09, "yy": 25.5, "zx": 1.09, "zz": 33.5, "mean": 25.7}, "mean_speed_1e5_m_s": 6.53, "ballistic_conductance_1e15_S_m2": {"(001)": 0.236, "(100)": 0.289, "(010)": 0.284, "(110)": 0.296, "(101)": 0.248, "(011)": 0.269, "(111)": 0.26}}, "HSE06": {"rho_lambda_1e-16_ohm_m2": {"xx": 20.7, "xz": 1.09, "yy": 24.8, "zx": 1.09, "zz": 33.8, "mean": 25.4}, "mean_speed_1e5_m_s": 7.64, "ballistic_conductance_1e15_S_m2": {"(001)": 0.236, "(100)": 0.292, "(010)": 0.29, "(110)": 0.301, "(101)": 0.249, "(011)": 0.27, "(111)": 0.262}}, "r²SCAN with spin–orbit coupling": {"rho_lambda_1e-16_ohm_m2": {"xx": 22.1, "xz": -1.46, "yy": 32.1, "zx": -1.46, "zz": 40.3, "mean": 29.6}, "mean_speed_1e5_m_s": 4.93, "ballistic_conductance_1e15_S_m2": {"(001)": 0.198, "(100)": 0.269, "(010)": 0.23, "(110)": 0.262, "(101)": 0.221, "(011)": 0.225, "(111)": 0.232}}}, "at_0_K": {"Hall_coefficient_1e-10_m3_C": {"r²SCAN": {"equal_mean_free_paths": {"xx": 3.44, "xz": -0.844, "yy": 1.35, "zx": -0.864, "zz": -5.24, "mean": -0.151}, "equal_relaxation_times": {"xx": 7.59, "xz": 0.474, "yy": 5.74, "zx": -0.194, "zz": -3.94, "mean": 3.13}}}, "largest_change_of_a_component_with_finer_meshes_and_sheets_in_r²SCAN": {"equal_mean_free_paths": {"1e-10_m3_C": 0.011, "percent_of_the_largest_component": 0.2}, "equal_relaxation_times": {"1e-10_m3_C": 0.015, "percent_of_the_largest_component": 0.2}}}, "copper_calculated_likewise": {"Hall_coefficient_at_295_K_1e-10_m3_C": {"with_the_phonons'_scattering": {"r²SCAN": -0.399, "PBEsol": -0.389, "RPBE": -0.477}, "equal_mean_free_paths": {"r²SCAN": -0.357, "PBEsol": -0.358, "LAK": -0.35, "HSE06": -0.375}, "equal_relaxation_times": {"r²SCAN": -0.452, "PBEsol": -0.453, "LAK": -0.444, "HSE06": -0.472}}, "transverse_magnetoresistance_at_100_T_nm_percent": {"r²SCAN": 0.027, "PBEsol": 0.027, "LAK": 0.027, "HSE06": 0.028}}, "structure_in_r²SCAN": {"conventional_cell": {"lengths_A": [11.9089, 8.5114, 8.4724], "angles_deg": [90.0, 133.42, 90.0]}, "primitive_vectors_A": [[5.9544, -4.2557, 0.0], [5.9544, 4.2557, 0.0], [-5.8232, 0.0, 6.1541]], "fractional_sites": [["Pd", 0.0, 0.5, 0.0], ["Pd", 0.5, 0.0, 0.0], ["Pd", 0.7858, 0.2142, 0.0], ["Pd", 0.2142, 0.7858, 0.0], ["Pd", 0.471, 0.471, 0.6891], ["Pd", 0.529, 0.529, 0.3109], ["Bi", 0.2501, 0.2501, 0.2368], ["Bi", 0.7499, 0.7499, 0.7632], ["Bi", 0.2979, 0.2979, 0.8146], ["Bi", 0.7021, 0.7021, 0.1854], ["Se", 0.8187, 0.2399, 0.3178], ["Se", 0.7601, 0.1813, 0.6822], ["Se", 0.1813, 0.7601, 0.6822], ["Se", 0.2399, 0.8187, 0.3178]]}, "notes_on_the_results": {"doubts": ["In HSE06 the program warned of a possible lower state, with a gap or unpaired spins, though true metals can get that warning too. None was searched for.", "The mean Hall coefficient's sign depends on the scattering: r²SCAN's for equal paths is the opposite of that for equal times, and so may be wrong.", "In r²SCAN its bands' parts of the mean Hall coefficient for equal paths nearly cancel, so unequal scattering could change even its sign."]}, "run_times": ["r²SCAN relaxation of the crystal, with a search for lower electronic states, in our DFT code (14 atoms): 745 s on 16 vCPUs (AMD EPYC).", "r²SCAN Fermi sheets at 295 K, with their orbits in a magnetic field, in our DFT code (14 atoms): 560 s on 16 vCPUs (AMD EPYC).", "r²SCAN Fermi sheets at 0 K, with their orbits in a magnetic field, in our DFT code, 2 runs (14 atoms): 112 to 154 s each on 16 vCPUs (AMD EPYC).", "PBEsol Fermi sheets at 295 K, with their orbits in a magnetic field, in our DFT code (14 atoms): 200 s on 16 vCPUs (Intel Xeon).", "LAK Fermi sheets at 295 K, with their orbits in a magnetic field, in our DFT code (14 atoms): 251 s on 16 vCPUs (AMD EPYC).", "HSE06 Fermi sheets at 295 K, with their orbits in a magnetic field, in our DFT code (14 atoms): 863 s on 16 vCPUs (AMD EPYC).", "r²SCAN with spin–orbit coupling Fermi sheets at 295 K, with their orbits in a magnetic field, in our DFT code (14 atoms): 473 s on 16 vCPUs (Intel Xeon)."]}